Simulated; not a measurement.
{"formula": "Ba3Pd7Au2", "space_group": "R-3m", "property": "optical response and colour of a metal", "method": {"name": "r²SCAN", "program": "dft", "known_error": "In our tests on 21 metals, its reflectance near 633 nm missed the measured one by 4 percentage points in the median, but by 19 to 28 in copper, TiN and AuAl₂, and in an earlier test by 38 in VN."}, "notes": ["The spectrum is that of independent particles, without local fields or spin–orbit coupling. The free electrons' damping isn't calculated, but taken as 0.1 eV. The transitions between bands are smeared by 0.1 eV, and their lifetimes, which would smooth peaks and dips, are left out.", "A reflectance is a flat surface's at normal incidence, and the colour is that of its mirror reflection in daylight. They and ε are means over polarisations. The film is free-standing and has that mean ε, and the sunlight is AM1.5G. The sphere is far smaller than the wavelength, and a value for a range is a mean over photon energy.", "The lowest plasmon is taken as the first energy at which ε₁ rises through zero with an ε₂ under 2, or under 5 if that zero is sharp. The strongest peak of energy loss can lie far higher. Over 8 eV ε₁ often grazes zero, so the plasmon can be many eV wide, and another zero could have counted. Its energy hasn't been tested against measurement."], "values": {"unscreened_plasma_energy_of_free_electrons_eV": 1.7, "polarisation_of_plasmon_and_onset": "none, as they are those of the mean ε", "lowest_plasmon_eV": 22.67, "interband_onset_eV": null, "reflectance_percent": {"450 nm": 50, "550 nm": 51, "633 nm": 55, "650 nm": 55}, "permittivity_at_633_nm": {"ε1": 1.2, "ε2": 22}, "interband_ε2": {"0.5 eV": 22, "0.75 eV": 18, "1 eV": 18, "1.25 eV": 26, "1.5 eV": 32, "2 eV": 21, "3 eV": 13, "5 eV": 6.6}, "colour_CIELAB": {"L*": 77, "a*": 2, "b*": 1, "C*": 2}, "sunlight_absorbed_by_an_opaque_piece_percent": 48, "daylight_through_a_10_nm_film_percent": 25, "width_of_hyperbolic_range_eV": 0.0, "absorption_of_a_small_sphere_in_water_um2_per_um3": {"400 to 700 nm": 15, "700 to 1350 nm": 3.3}, "mean_interband_ε2_from_800_to_2500_nm": 23}, "structure": {"cell": {"a": 5.669, "c": 27.123}, "sites": [["Ba", "3a", 0, 0, 0], ["Ba", "6c", 0, 0, 0.139], ["Pd", "3b", 0, 0, 0.5], ["Pd", "18h", 0.1663, 0.8337, 0.4161], ["Au", "6c", 0, 0, 0.3326]], "relaxed_in": "r²SCAN", "starting_structure": "a calculated one from the Alexandria database"}, "ground_state": {"method": "r²SCAN", "program": "dft", "energy_above_hull_meV_per_atom": 0, "magnetic_order": "none"}, "notes_on_the_results": {"notes": ["The mean ε₁ first rises through zero at 0.24 eV, but with an ε₂ of 29 that is too damped to count as a plasmon. The lowest zero that is sharp, or has little loss, is the plasmon at 22.67 eV.", "Up to 8 eV, the mean ε₂ of the transitions between bands has local peaks of 22 at 0.6 eV and 32 at 1.5 eV. It is already over 1 at 0.3 eV, the lowest energy that is looked at, so no onset is given. A clear window, in which it stays under 1 just above the plasmon, is looked for only where the plasmon lies under 5 eV.", "At 633 nm, by axis, ε is 4.7 + 21i across c and −5.7 + 25i along c. Depending on the polarisation, it reflects 51% across c and 62% along c, a contrast of 11 points.", "The absorption of a small sphere of it in water has no strong, clear peak between 0.5 and 5 eV, but rises to 76 μm² per μm³ by 5 eV. The sphere's plasmon needs ε₁ near −3.5 and a small ε₂.", "From 1.53 eV to 3.76 eV, ε₁ is negative for one polarisation and positive for another, and that is the widest of several such stretches. But to count as hyperbolic it has to be larger in size than ε₂ in both, and no such range is 0.05 eV wide. Within that stretch it comes nearest at 2.44 eV, where ε is 4.1 + 16i across c and −5.1 + 17i along c."]}, "run_times": {"this_property": ["r²SCAN single point with independent-particle optics (12 atoms, 256 k-points, 220 bands, k·p interpolation between the k-points): 3.1 min on 4 vCPUs (AMD EPYC)."]}}